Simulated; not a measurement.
{"formula": "ZnTeF6", "space_group": "R-3", "property": "electric field gradients and quadrupole couplings", "method": {"name": "r²SCAN", "program": "dft", "known_error": "In our tests on 74 crystals, 83 quadrupole couplings of various elements lay typically 10% from the measured ones, and within 25% four times in five, though small ones can be far off."}, "notes": ["The gradients are for atoms at rest. Vzz is the tensor's principal value of largest size. A coupling is the size of eQVzz/h, for the isotope's tabulated quadrupole moment Q (Stone, IAEA, INDC(NDS)-0833, 2021).", "Spin–orbit coupling is left out, which can move the gradients at and beside Te. In our tests it moved some heavy elements' by next to nothing, and Bi's in Bi₂Se₃ by over half.", "The remaining notes are on the crystal's structure and ground state.", "The gap of a halide in r²SCAN is typically 25 to 35% too narrow, by our tests.", "With spin–orbit coupling a gap in r²SCAN is usually too narrow, so it needn't be nearer the real one than the gap without."], "values": {"sites": {"Zn": {"Vzz_1e21_V_per_m2": -0.57, "asymmetry": 0.0, "Vzz_axis": "along c", "isotope": "67Zn", "quadrupole_coupling_size_MHz": 1.67, "highest_NQR_line_MHz": 0.502}, "Te": {"Vzz_1e21_V_per_m2": -1.02, "asymmetry": 0.0}, "F": {"Vzz_1e21_V_per_m2": 12.1, "asymmetry": 0.22}}}, "structure": {"cell": {"a": 5.262, "c": 14.37}, "sites": [["Zn", "3a", 0, 0, 0], ["Te", "3b", 0, 0, 0.5], ["F", "18f", 0.0064, 0.3725, 0.749]], "relaxed_in": "r²SCAN", "starting_structure": "a calculated one, made by putting other elements into a structure from the Materials Project or the Crystallography Open Database and relaxing it with the learned potential PET-OMat"}, "ground_state": {"method": "r²SCAN", "program": "dft", "energy_above_hull_meV_per_atom": 103, "magnetic_order": "none"}, "run_times": {"this_property": ["r²SCAN single point with electric field gradients (8 atoms, 7×7×7 k-mesh): 7 s on 4 vCPUs (AMD EPYC)."]}}